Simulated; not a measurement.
{"formula": "C18H12N2O4Zn", "space_group": "P-1", "property": "relaxed structure and formation energy", "method": {"name": "r²SCAN+rVV10", "program": "dft", "known_error": "On molecular and organic crystals with hydrogen in our tests, none with a Hubbard U, it put 14 formation energies 0.1 eV per atom below their measured enthalpies, and made volumes 5% too small, on average. Its competing phases and elements may have used any of our builds. Put on one zero, their energies agreed within 0.13 meV per atom in nine of ten, but about one magnetic run in fifty ended in another state."}, "notes": ["DFT took every step of the relaxation. No distortion of lower symmetry was looked for, except any that an order of spins or orbitals brings, so the crystal may be unstable against one.", "The hull is built from a list of measured and predicted phases of these elements, in the same method. Most of those were relaxed by a learned potential and then loosely by DFT, which in a few left the potential's cell as it was.", "The formation energy leaves out zero-point energy, which matters with so much hydrogen.", "An organic compound can lie far above the hull and still keep, since its bonds change only over high barriers.", "The groups are judged by their atoms' distances, and leave out bonds to metals.", "A label such as N1 counts that element's sites, in the structure's order.", "The formation energy is relative to N₂ molecules, H₂ molecules, hcp Zn, graphite and O₂ molecules.", "Our list of phases has no other structure of this formula, so none was compared.", "The gap in r²SCAN+rVV10 is typically 20 to 30% too narrow, by our tests."], "caution": "Some of these results are doubtful; see the notes after them.", "values": {"formation_energy_eV_per_atom": -0.233, "energy_above_hull_meV_per_atom": 199, "cohesive_energy_eV_per_atom": 5.35, "band_gap_eV": 2.78, "gap_is_direct": true, "least_direct_gap_eV": 2.78, "density_g_per_cm3": 1.61, "volume_Å3_per_atom": 10.76, "magnetic_order": "none", "covalent_groups_of_non_metals_per_formula_unit": {"C10H8N2": 1, "C8H4O4": 1}, "dimensions_of_bonding": 2, "is_polar": false, "nearest_neighbours_Å": {"H–C": 1.08, "C–O": 1.25, "N–C": 1.34, "C–C": 1.38, "Zn–O": 2.04}, "neighbours": {"N1 and N2": "2 C at 1.34 Å (118° apart) and 1 Zn at 2.13 to 2.16 Å", "H1, H2, H3, H4, H5, H6, H7, H8, H9, H10, H11 and H12": "1 C at 1.08 to 1.09 Å", "Zn": "4 O at 2.04 to 2.21 Å and 2 N at 2.13 and 2.16 Å [ZnO₄N₂ octahedron, angles 60 to 111°]", "C1 and C3": "2 O at 1.25 to 1.27 Å (122 to 124° apart) and 1 C at 1.49 to 1.50 Å", "C2, C7, C8, C9, C10, C14, C16 and C17": "1 H at 1.08 to 1.09 Å and 2 C at 1.38 to 1.40 Å (C–C–C 119 to 120°)", "C4, C11, C12 and C13": "1 H at 1.08 Å, 1 N at 1.34 Å and 1 C at 1.38 to 1.39 Å (N–C–C 122 to 123°)", "C5, C6, C15 and C18": "3 C at 1.39 to 1.50 Å", "O1, O2, O3 and O4": "1 C at 1.25 to 1.27 Å and 1 Zn at 2.04 to 2.21 Å (C–O–Zn 89 to 149°)"}, "lowest_mixture_of_other_formulas": [{"formula": "C", "share_of_atoms": 0.486}, {"formula": "NH3·H2O", "space_group": "Pbca", "share_of_atoms": 0.378, "formation_energy_eV_per_atom": -0.675}, {"formula": "H2O", "space_group": "R-3", "share_of_atoms": 0.081, "formation_energy_eV_per_atom": -1.067, "structure_is_from": "the Materials Project"}, {"formula": "ZnO", "space_group": "P6_3mc", "share_of_atoms": 0.054, "formation_energy_eV_per_atom": -1.665, "structure_is_from": "the Materials Project"}], "energy_above_that_mixture_meV_per_atom": 199}, "structure": {"cell": {"a": 8.83, "b": 10.081, "c": 9.8, "alpha": 80.39, "beta": 74.82, "gamma": 71.76}, "sites": [["N", "2i", 0.1442, 0.3633, 0.209], ["N", "2i", 0.2478, 0.6477, 0.4267], ["H", "2i", 0.0224, 0.5538, 0.1223], ["H", "2i", 0.0968, 0.0922, 0.569], ["H", "2i", 0.1785, 0.864, 0.3904], ["H", "2i", 0.2051, 0.2707, 0.8858], ["H", "2i", 0.1878, 0.843, 0.9536], ["H", "2i", 0.2249, 0.0477, 0.0399], ["H", "2i", 0.2377, 0.5594, 0.905], ["H", "2i", 0.2857, 0.1736, 0.2807], ["H", "2i", 0.3378, 0.4326, 0.4453], ["H", "2i", 0.3799, 0.8708, 0.1621], ["H", "2i", 0.4554, 0.5803, 0.779], ["H", "2i", 0.5172, 0.1601, 0.0707], ["Zn", "2i", 0.0605, 0.6381, 0.6134], ["C", "2i", 0.1372, 0.3316, 0.6255], ["C", "2i", 0.1265, 0.0824, 0.6714], ["C", "2i", 0.1074, 0.8372, 0.7073], ["C", "2i", 0.135, 0.4694, 0.1066], ["C", "2i", 0.1521, 0.1955, 0.7171], ["C", "2i", 0.1396, 0.9558, 0.7566], ["C", "2i", 0.188, 0.1817, 0.8502], ["C", "2i", 0.1793, 0.9419, 0.8879], ["C", "2i", 0.2011, 0.0556, 0.9352], ["C", "2i", 0.2576, 0.4723, 0.9859], ["C", "2i", 0.2814, 0.2565, 0.1943], ["C", "2i", 0.2606, 0.7677, 0.348], ["C", "2i", 0.3502, 0.5272, 0.3788], ["C", "2i", 0.3725, 0.7705, 0.2192], ["C", "2i", 0.3984, 0.3589, 0.9669], ["C", "2i", 0.4099, 0.2499, 0.0761], ["C", "2i", 0.465, 0.521, 0.2518], ["C", "2i", 0.4773, 0.6449, 0.1673], ["O", "2i", 0.0085, 0.8644, 0.6268], ["O", "2i", 0.1069, 0.3398, 0.5057], ["O", "2i", 0.1601, 0.4314, 0.6734], ["O", "2i", 0.1794, 0.7126, 0.7461]], "relaxed_in": "r²SCAN+rVV10", "before_relaxation": {"source": "a measured one from the Crystallography Open Database", "space_group": "P-1", "cell": {"a": 8.957, "b": 10.087, "c": 10.122, "alpha": 78.21, "beta": 73.27, "gamma": 79.15}, "sites": [["N", "2i", 0.1382, 0.3749, 0.2182], ["N", "2i", 0.2602, 0.6348, 0.4165], ["H", "2i", 0.0523, 0.5403, 0.1095], ["H", "2i", 0.105, 0.0864, 0.5792], ["H", "2i", 0.1926, 0.8216, 0.3311], ["H", "2i", 0.195, 0.2524, 0.8736], ["H", "2i", 0.2144, 0.8439, 0.9182], ["H", "2i", 0.2343, 0.0365, 0.0024], ["H", "2i", 0.2503, 0.5423, 0.9082], ["H", "2i", 0.2681, 0.2106, 0.2882], ["H", "2i", 0.3685, 0.4507, 0.4628], ["H", "2i", 0.3766, 0.8239, 0.1192], ["H", "2i", 0.4416, 0.5571, 0.7447], ["H", "2i", 0.4721, 0.2011, 0.0908], ["Zn", "2i", 0.068, 0.6293, 0.603], ["C", "2i", 0.122, 0.3311, 0.629], ["C", "2i", 0.1324, 0.0763, 0.664], ["C", "2i", 0.1354, 0.8236, 0.6897], ["C", "2i", 0.1383, 0.4702, 0.1055], ["C", "2i", 0.1486, 0.1911, 0.7123], ["C", "2i", 0.1567, 0.9462, 0.741], ["C", "2i", 0.1858, 0.1751, 0.8396], ["C", "2i", 0.1964, 0.9315, 0.8668], ["C", "2i", 0.2094, 0.0463, 0.9165], ["C", "2i", 0.2566, 0.472, 0.984], ["C", "2i", 0.2639, 0.2779, 0.2095], ["C", "2i", 0.2667, 0.7433, 0.3151], ["C", "2i", 0.3695, 0.5271, 0.3919], ["C", "2i", 0.3775, 0.7455, 0.1878], ["C", "2i", 0.3855, 0.3703, 0.9729], ["C", "2i", 0.387, 0.2717, 0.0915], ["C", "2i", 0.4843, 0.5218, 0.2675], ["C", "2i", 0.4904, 0.6327, 0.1605], ["O", "2i", 0.0577, 0.8418, 0.5999], ["O", "2i", 0.0897, 0.3404, 0.5161], ["O", "2i", 0.1387, 0.4314, 0.6786], ["O", "2i", 0.1918, 0.7066, 0.7376]]}}, "measured": ["Measured at 223 K: a = 8.957 Å, b = 10.087 Å, c = 10.122 Å, α = 78.21°, β = 73.27° and γ = 79.15° (Chem.Commun., 2011; COD 7106574). The relaxed volume is 6.2% smaller. In the measured cell, the relaxed fractional coordinates put the farthest atom 0.78 Å from its measured place."], "notes_on_the_results": {"notes": ["The crystal's relaxation moved far from the starting structure.", "Its volume ends 6% smaller than in the measured structure from which it began. The calculation leaves out thermal and zero-point expansion.", "The strongest bonds, judged by their lengths, form layers, and the shortest contact between those is H–O at 2.05 Å. Between atoms other than H it is C–O at 3.12 Å.", "No moments survive from a start with parallel spins.", "The band gap is direct, at Γ."]}, "run_times": {"relaxation_and_ground_state": ["The learned potential PET-MAD, first guess at the structure, which DFT may not use (74 atoms): 72 s on 4 vCPUs (AMD EPYC).", "r²SCAN+rVV10 single point, 2 runs (74 atoms, 12 k-points, spin-polarised): 15 to 21 s each on 16 vCPUs (AMD EPYC).", "r²SCAN+rVV10 relaxation, 7 runs (74 atoms): from 14 s (12 k-points, 2 steps) to 57 s (12 k-points, 17 steps) on 16 vCPUs (AMD EPYC), summing to 4.2 min.", "r²SCAN+rVV10 single point with band energies, 2 runs (74 atoms, 12 k-points): 9 s (bands at 7 k-points) and 32 s (bands at 68 k-points) on 16 vCPUs (AMD EPYC).", "Together these used 93 vCPU-minutes."]}}